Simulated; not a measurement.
{"formula": "CaMg4In15", "space_group": "P4/mmm", "property": "optical response and colour of a metal", "method": {"name": "r²SCAN", "program": "dft", "known_error": "In our tests on 21 metals, its reflectance near 633 nm missed the measured one by 4 percentage points in the median, but by 19 to 28 in copper, TiN and AuAl₂, and in an earlier test by 38 in VN."}, "notes": ["The spectrum is that of independent particles, without local fields or spin–orbit coupling. The free electrons' damping isn't calculated, but taken as 0.1 eV. The transitions between bands are smeared by 0.1 eV, and their lifetimes, which would smooth peaks and dips, are left out.", "A reflectance is a flat surface's at normal incidence, and the colour is that of its mirror reflection in daylight. They and ε are means over polarisations. The film is free-standing and has that mean ε, and the sunlight is AM1.5G. The sphere is far smaller than the wavelength, and a value for a range is a mean over photon energy.", "The lowest plasmon is taken as the first energy at which ε₁ rises through zero with an ε₂ under 2, or under 5 if that zero is sharp. The strongest peak of energy loss can lie far higher. Over 8 eV ε₁ often grazes zero, so the plasmon can be many eV wide, and another zero could have counted. Its energy hasn't been tested against measurement."], "values": {"unscreened_plasma_energy_of_free_electrons_eV": 7.15, "least_unscreened_plasma_energy_over_polarisations_eV": 6.49, "polarisation_of_plasmon_and_onset": "across c", "lowest_plasmon_eV": 11.35, "interband_onset_eV": null, "reflectance_percent": {"450 nm": 87, "550 nm": 88, "633 nm": 89, "650 nm": 89}, "permittivity_at_633_nm": {"ε1": -37, "ε2": 16}, "interband_ε2": {"0.5 eV": 149, "0.75 eV": 140, "1 eV": 88, "1.25 eV": 49, "1.5 eV": 29, "2 eV": 14, "3 eV": 5.3, "5 eV": 1.4}, "plasmonic_quality_−ε1/ε2_at_633_nm": 2.4, "colour_CIELAB": {"L*": 95, "a*": 0, "b*": 1, "C*": 1}, "sunlight_absorbed_by_an_opaque_piece_percent": 12, "daylight_through_a_10_nm_film_percent": 16, "width_of_hyperbolic_range_eV": 0.0, "absorption_of_a_small_sphere_in_water_um2_per_um3": {"400 to 700 nm": 4.9, "700 to 1350 nm": 0.99}, "mean_interband_ε2_from_800_to_2500_nm": 89}, "structure": {"cell": {"a": 4.618, "c": 23.053}, "sites": [["Ca", "1a", 0, 0, 0], ["Mg", "2g", 0, 0, 0.2016], ["Mg", "2g", 0, 0, 0.4012], ["In", "1c", 0.5, 0.5, 0], ["In", "2e", 0, 0.5, 0.5], ["In", "2h", 0.5, 0.5, 0.2026], ["In", "2h", 0.5, 0.5, 0.4012], ["In", "4i", 0, 0.5, 0.1051], ["In", "4i", 0, 0.5, 0.3016]], "relaxed_in": "r²SCAN", "starting_structure": "a calculated one from the Alexandria database"}, "ground_state": {"method": "r²SCAN", "program": "dft", "energy_above_hull_meV_per_atom": 20, "magnetic_order": "none"}, "notes_on_the_results": {"notes": ["The free electrons' plasma energy is 7.15 eV (7.5 across c and 6.5 along c). The plasmon is given for light polarised across c, where the crystal conducts best. With the transitions between bands, the lowest plasmon lies at 11.35 eV, where that polarisation's ε₁ rises through zero and ε₂, with the free electrons' part, is 0.09.", "For light polarised across c, the ε₂ of the transitions between bands is already over 1 at 0.3 eV, the lowest energy that is looked at, so no onset is given. A clear window, in which it stays under 1 just above the plasmon, is looked for only where the plasmon lies under 5 eV.", "The absorption of a small sphere of it in water has no strong, clear peak between 0.5 and 5 eV, but rises to 117 μm² per μm³ by 5 eV. The sphere's plasmon needs ε₁ near −3.5 and a small ε₂."]}, "run_times": {"this_property": ["r²SCAN single point with independent-particle optics (20 atoms, 128 k-points, 64-point k-mesh for the optics, 269 bands, k·p interpolation between the k-points): 4.5 min on 4 vCPUs (AMD EPYC)."]}}